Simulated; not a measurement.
{"formula": "Ti4AgZn5", "space_group": "P4/mmm", "property": "orbital make-up of the electronic states", "method": {"name": "r²SCAN, with Löwdin's projections of the states", "program": "our DFT code", "known_error": "In our tests on 61 crystals, our DFT code and VASP agreed within 0.05 eV on a centre and 1 point on a share nine times in ten, but another choice of orbitals often changes a share by 10 to 60% of itself, and typically moves a centre by 0.1 eV, or by 0.3 for an early metal's d and 0.7 for a metal's p."}, "notes": ["Our DFT code projects the states on free atoms' orbitals, made orthogonal by Löwdin's method, and our own script averages over energy, so counts and shares are approximate.", "A shell's centre is the mean energy of the middle 80% of its filled states, over all its element's atoms, and its marks are the means around their 10% and 90% points. Its count includes its share of the bonds, so a formally empty shell has one too.", "In our tests against measurement (in arXiv:1505.05245 and arXiv:2007.11150), r²SCAN put the d states of Zn and Cd 1.6 to 3.2 eV too high.", "Energies are from the Fermi level, and states are counted down to −12 eV, or −17 for Ti 3d and Zn 3d. A shell may have gaps between its marks, so its centre is a mean and needn't be a level. Weight in a distant band can pull a mark far out, and the centre too.", "Densities of states are of both spins, and are converged to about 5%, except beside narrow peaks and in dips. Those at the Fermi level are averaged over about 0.1 eV, so beside a steep edge they take in its tail.", "The rest of the states lies in shells that aren't named, such as most elements' outer s, or in no orbital, as between the atoms. Most metals' empty p shells aren't projected on, so their neighbours' counts and shares take in part of that weight.", "The remaining notes are on the crystal's structure and ground state.", "r²SCAN can give a metal moments that are too large, or that the real one lacks, and can choose the wrong order."], "caution": "The crystal's structure or ground state is in some doubt; see the notes after the results.", "structure": {"cell": {"a": 2.822, "c": 19.361}, "sites": [["Ti", "2g", 0, 0, 0.2003], ["Ti", "2g", 0, 0, 0.4004], ["Ag", "1a", 0, 0, 0], ["Zn", "1d", 0.5, 0.5, 0.5], ["Zn", "2h", 0.5, 0.5, 0.0997], ["Zn", "2h", 0.5, 0.5, 0.3001]], "relaxed_in": "r²SCAN", "starting_structure": "a calculated one from the Alexandria database"}, "values": {"filled_shells": {"Ti 3d": {"electrons_per_atom": 3.2, "centre_eV": -1.46, "lower_mark_eV": -4.2, "upper_mark_eV": -0.4}, "Ag 4d": {"electrons_per_atom": 9.9, "centre_eV": -5.2, "lower_mark_eV": -6.8, "upper_mark_eV": -4.0}, "Zn 3d": {"electrons_per_atom": 9.9, "centre_eV": -7.31, "lower_mark_eV": -7.7, "upper_mark_eV": -6.9}}, "states_at_the_fermi_level_per_eV_per_atom": 0.43, "mean_states_per_eV_per_atom_in_ranges_from_the_fermi_level": {"−1.5 to 0 eV": 0.72, "−0.3 to 0 eV": 0.47, "0 to 0.3 eV": 0.42, "0 to 1.5 eV": 0.61}, "shares_at_the_fermi_level_percent": {"Ti 3d": 74, "Zn 3d": 2, "Ag 4d": 1, "the rest": 24}, "states_at_the_fermi_level_per_eV_per_atom_of_its_element": {"Ti 3d": 0.78, "Ag 4d": 0.033, "Zn 3d": 0.013}}, "ground_state": {"method": "r²SCAN", "program": "our DFT code", "energy_above_hull_meV_per_atom": 25, "magnetic_order": "antiferromagnetic"}, "notes_on_the_results": {"notes": ["Within 1.5 eV of the Fermi level the density of states, per eV and atom and averaged over about 0.1 eV, is highest (0.88) at −1.05 eV. It stays above half of that from −1.98 to −0.08 eV, which reaches beyond those 1.5 eV. Within 1.5 eV of the Fermi level it is lowest (0.42) at +0.20 eV.", "The remaining notes are on the crystal's structure and ground state.", "The crystal's relaxation moved far from the starting structure."]}, "run_times": {"this_property": ["Our DFT code, r²SCAN single point with density of states (20 atoms, 507 k-points, 1,587-point k-mesh for the density of states, spin-polarised): 2.5 min on 16 vCPUs (AMD EPYC)."]}}